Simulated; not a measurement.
{"formula": "Cs3SiF7", "space_group": "P4/mbm", "property": "effective masses", "method": {"name": "r²SCAN without spin–orbit coupling or phonons, as the bare bands' conductivity masses, averaged over each edge's carriers at 300 K", "program": "The DFT code and BoltzTraP2 26.3.1", "known_error": "In our tests against HSE06 with spin–orbit coupling, r²SCAN's mean masses were 8% off for the electrons of 12 semiconductors and 13% off for the holes of nine, which were mostly too light."}, "notes": ["A carrier's mass is the harmonic mean over directions.", "The distance to the next band is the least at one k-point, among the states within 0.1 eV of the edge.", "Values are capped at 50 mₑ. A heavier mass is only rough, and the interpolation's noise can make it far too light.", "The remaining notes are on the crystal's structure and ground state.", "The gap of a halide in r²SCAN is typically 25 to 35% too narrow, by our tests."], "structure": {"cell": {"a": 8.256, "c": 6.175}, "sites": [["Cs", "2a", 0, 0, 0], ["Cs", "4h", 0.1935, 0.6935, 0.5], ["Si", "2d", 0, 0.5, 0], ["F", "2b", 0, 0, 0.5], ["F", "4g", 0.1452, 0.6452, 0], ["F", "8k", 0.3973, 0.8973, 0.1953]], "relaxed_in": "r²SCAN", "starting_structure": "a measured one from the Crystallography Open Database"}, "values": {"electron_mass_mₑ": 0.46, "electron_masses_by_direction_mₑ": {"in the ab plane": 0.45, "along c": 0.48}, "electron_density_of_states_mass_mₑ": 0.45, "effective_density_of_conduction_states_at_300_K_per_cm3": 7.6e+18, "conduction_bottom_at": "Γ", "distance_to_the_next_conduction_band_eV": 0.67, "hole_mass_mₑ": 2.8, "hole_masses_by_direction_mₑ": {"in the ab plane": 1.9, "along c": "over 50"}, "hole_density_of_states_mass_mₑ": 16, "effective_density_of_valence_states_at_300_K_per_cm3": 1.6e+21, "valence_top_at": "Γ", "distance_to_the_next_valence_band_eV": 0.0}, "ground_state": {"method": "r²SCAN", "program": "dft", "energy_above_hull_meV_per_atom": 0, "magnetic_order": "none"}, "notes_on_the_results": {"notes": ["Holes, whose edge lies at Γ: 1.91 mₑ in the ab plane and over 57 along c, with a harmonic mean of 2.82. Their density-of-states mass, with all bands and valleys, is 15.8 mₑ. Two bands meet at the edge."]}, "run_times": {"this_property": ["r²SCAN single point with band energies, 6 runs (22 atoms, 24 k-points): from 8 s (bands at 24 k-points) to 30 s (bands at 320 k-points) on 16 vCPUs (AMD EPYC), summing to 2.0 min.", "r²SCAN single point with band energies (22 atoms, 24 k-points, bands at 1 k-point): 11 s on 4 vCPUs (AMD EPYC).", "BoltzTraP2, band interpolation and Boltzmann transport (22 atoms, 7 bands, 672 irreducible k-points): 20 s on 4 vCPUs (AMD EPYC).", "Together these used 35 vCPU-minutes."]}}